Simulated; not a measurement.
{"formula": "Er2NiSn6", "space_group": "Cmmm", "property": "Mössbauer parameters", "of": {"nucleus": "119Sn"}, "method": {"name": "r²SCAN", "program": "our DFT code", "known_error": "In our tests its isomer shifts missed 27 measured ones by 0.12 mm/s on average, and its splittings were typically a quarter off, and too large for tin(II)."}, "notes": ["The parameters are for atoms at rest. Velocities are for the γ ray of 23.87 keV. The splitting has the sign of eQVzz, for the excited level's tabulated quadrupole moment Q of −132 mb (Stone, IAEA, INDC(NDS)-0833, 2021). A site's number counts its element's sites in the structure's order.", "The isomer shift is against CaSnO₃ or SnO₂, from the density at the nucleus by a straight line that is fitted to the measured shifts of 27 sites. How well it ranks similar crystals hasn't been tested. Any hyperfine field from the 4f moments of Er is left out.", "Spin–orbit coupling is left out, which can move the gradients at and beside Sn. In our tests it moved some heavy elements' by next to nothing, and Bi's in Bi₂Se₃ by over half.", "Where the asymmetry is near 1, the signs and Vzz's axis say little.", "The remaining notes are on the crystal's structure and ground state.", "Er is calculated as trivalent, with its 4f electrons held in the core, so their moment and levels are left out. Its PAW file is pslibrary's, regenerated with an added f projector that was set by agreement with VASP.", "The ground state's values with spin–orbit coupling are our DFT code's without it, plus the changes that VASP finds in r²SCAN, since our DFT code can't add it with our PAW files that hold 4f electrons in the core."], "values": {"sites": {"Sn1": {"isomer_shift_mm_per_s": 2.03, "quadrupole_splitting_mm_per_s": 0.58, "Vzz_1e21_V_per_m2": -6.2, "asymmetry": 0.89, "Vzz_axis": "along b"}, "Sn2": {"isomer_shift_mm_per_s": 2.04, "quadrupole_splitting_mm_per_s": -0.65, "Vzz_1e21_V_per_m2": 6.99, "asymmetry": 0.85, "Vzz_axis": "along c"}, "Sn3": {"isomer_shift_mm_per_s": 2.1, "quadrupole_splitting_mm_per_s": 1.52, "Vzz_1e21_V_per_m2": -16.2, "asymmetry": 0.9, "Vzz_axis": "along c"}}, "mean_isomer_shift_mm_per_s": 2.06}, "structure": {"cell": {"a": 4.311, "b": 22.658, "c": 4.369}, "sites": [["Er", "4i", 0, 0.1761, 0], ["Ni", "2c", 0.5, 0, 0.5], ["Sn", "4i", 0, 0.4312, 0], ["Sn", "4j", 0, 0.0696, 0.5], ["Sn", "4j", 0, 0.294, 0.5]], "relaxed_in": "r²SCAN", "starting_structure": "a calculated one from the Materials Project"}, "ground_state": {"method": "r²SCAN", "program": "our DFT code", "energy_above_hull_meV_per_atom": 0, "magnetic_order_without_4f_moments": "none"}, "notes_on_the_results": {"notes": ["By Löwdin's projections, Sn1's valence shell holds 1.42 s and 2.67 p electrons, of which the p orbital along the axis of Vzz holds 0.96 electrons, and the two across it 0.86 each on average; Sn2's valence shell holds 1.43 s and 2.67 p electrons, of which the p orbital along the axis of Vzz holds 0.83 electrons, and the two across it 0.92 each on average; Sn3's valence shell holds 1.40 s and 2.82 p electrons, of which the p orbital along the axis of Vzz holds 1.10 electrons, and the two across it 0.86 each on average. These counts move charge from anions to cations, so they compare only between sites with like neighbours, and to about 0.03 electron. In our tests such counts followed large changes of a gradient, but not always those of about 10%. In a few test crystals an s electron was worth about +3.6 mm/s of shift, and a p electron −0.4."]}, "run_times": {"this_property": ["Our DFT code, r²SCAN single point with electric field gradients, 2 runs (9 atoms): 19 s (880 k-points) and 37 s (1,980 k-points) on 16 vCPUs (AMD EPYC).", "Our DFT code, r²SCAN single point (9 atoms, 480 k-points): 45 s on 4 vCPUs (AMD EPYC).", "Together these used 18 vCPU-minutes."]}}